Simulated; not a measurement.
{"formula": "ScMg2Zn6", "space_group": "P6/mmm", "property": "optical response and colour of a metal", "method": {"name": "r²SCAN", "program": "dft", "known_error": "In our tests on 21 metals, its reflectance near 633 nm missed the measured one by 4 percentage points in the median, but by 19 to 28 in copper, TiN and AuAl₂, and in an earlier test by 38 in VN."}, "notes": ["The spectrum is that of independent particles, without local fields or spin–orbit coupling. The free electrons' damping isn't calculated, but taken as 0.1 eV. The transitions between bands are smeared by 0.1 eV, and their lifetimes, which would smooth peaks and dips, are left out.", "A reflectance is a flat surface's at normal incidence, and the colour is that of its mirror reflection in daylight. They and ε are means over polarisations. The film is free-standing and has that mean ε, and the sunlight is AM1.5G. The sphere is far smaller than the wavelength, and a value for a range is a mean over photon energy. The dip is the lowest clear local minimum from 390 to 750 nm, and its place is only rough.", "The lowest plasmon is taken as the first energy at which ε₁ rises through zero with an ε₂ under 2, or under 5 if that zero is sharp. The strongest peak of energy loss can lie far higher. Over 8 eV ε₁ often grazes zero, so the plasmon can be many eV wide, and another zero could have counted. Its energy hasn't been tested against measurement."], "values": {"unscreened_plasma_energy_of_free_electrons_eV": 5.52, "least_unscreened_plasma_energy_over_polarisations_eV": 4.97, "polarisation_of_plasmon_and_onset": "along c", "lowest_plasmon_eV": 12.89, "interband_onset_eV": null, "reflectance_percent": {"450 nm": 63, "550 nm": 70, "633 nm": 76, "650 nm": 76}, "permittivity_at_633_nm": {"ε1": -20, "ε2": 20}, "dip_in_reflectance": {"wavelength_nm": 480, "reflectance_percent": 61}, "interband_ε2": {"0.5 eV": 87, "0.75 eV": 55, "1 eV": 47, "1.25 eV": 46, "1.5 eV": 36, "2 eV": 19, "3 eV": 12, "5 eV": 4.5}, "plasmonic_quality_−ε1/ε2_at_633_nm": 0.98, "colour_CIELAB": {"L*": 87, "a*": 3, "b*": 6, "C*": 7}, "sunlight_absorbed_by_an_opaque_piece_percent": 27, "daylight_through_a_10_nm_film_percent": 23, "width_of_hyperbolic_range_eV": 0.0, "absorption_of_a_small_sphere_in_water_um2_per_um3": {"400 to 700 nm": 14, "700 to 1350 nm": 2.6}, "mean_interband_ε2_from_800_to_2500_nm": 52}, "structure": {"cell": {"a": 7.532, "c": 3.061}, "sites": [["Sc", "1a", 0, 0, 0], ["Mg", "2c", "1/3", "2/3", 0], ["Zn", "6k", 0.3336, 0, 0.5]], "relaxed_in": "r²SCAN", "starting_structure": "a calculated one from the Alexandria database"}, "ground_state": {"method": "r²SCAN", "program": "dft", "energy_above_hull_meV_per_atom": 60, "magnetic_order": "none"}, "notes_on_the_results": {"notes": ["The free electrons' plasma energy is 5.52 eV (5.0 across c and 6.5 along c). The plasmon is given for light polarised along c, where the crystal conducts best. With the transitions between bands, the lowest plasmon lies at 12.89 eV, where that polarisation's ε₁ rises through zero and ε₂, with the free electrons' part, is 0.45.", "For light polarised along c, the ε₂ of the transitions between bands is already over 1 at 0.3 eV, the lowest energy that is looked at, so no onset is given. A clear window, in which it stays under 1 just above the plasmon, is looked for only where the plasmon lies under 5 eV.", "At 633 nm, depending on the polarisation, it reflects 75% across c and 78% along c, a contrast of 3 points.", "The absorption of a small sphere of it in water has no strong, clear peak between 0.5 and 5 eV, but rises to 87 μm² per μm³ by 5 eV. The sphere's plasmon needs ε₁ near −3.5 and a small ε₂."]}, "run_times": {"this_property": ["r²SCAN single point with independent-particle optics (9 atoms, 504 k-points, 105 bands, k·p interpolation between the k-points): 2.8 min on 4 vCPUs (Intel Xeon)."]}}